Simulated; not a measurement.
{"formula": "BaCa2Mg2Ga2", "space_group": "R-3m", "property": "Bader charges", "method": {"name": "r²SCAN, with Bader's analysis of the density", "program": "our DFT code", "known_error": "In our tests on over 100 crystals, our DFT code's and VASP's mean charges of an element differed by 0.01 e in the median, and by about 0.3 e at most, in perchlorates, where our DFT code's match a calculation with all the electrons."}, "notes": ["A Bader charge is not an oxidation state: in a salt it's usually smaller, and in an alloy it also counts how the atoms share the space.", "Our own script averages the atoms' charges, and gives any maximum of the density on a bond between two like atoms of a non-metal or metalloid to those atoms.", "Electrons between the atoms, as in an electride, count as an atom's unless the density has a maximum there."], "structure": {"cell": {"a": 4.929, "c": 29.979}, "sites": [["Ba", "3a", 0, 0, 0], ["Ca", "6c", 0, 0, 0.1326], ["Mg", "6c", 0, 0, 0.4163], ["Ga", "6c", 0, 0, 0.2458]], "relaxed_in": "r²SCAN", "starting_structure": "a calculated one from the Alexandria database"}, "values": {"mean_charges_e": {"Ba": 1.19, "Ca": 1.24, "Mg": 1.07, "Ga": -2.91}, "mean_basin_volumes_Å3": {"Ba": 33.8, "Ca": 17.2, "Mg": 14.6, "Ga": 56.5}}, "ground_state": {"method": "r²SCAN", "program": "our DFT code", "energy_above_hull_meV_per_atom": 35, "magnetic_order": "none"}, "run_times": {"this_property": ["Our DFT code, r²SCAN single point with Bader charges (7 atoms, 400 k-points): 17 s on 4 vCPUs (AMD EPYC)."]}}